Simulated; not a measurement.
{"formula": "Cs2NaYCl6", "space_group": "Fm-3m", "property": "effective masses", "method": {"name": "r²SCAN+rVV10 without spin–orbit coupling or phonons, as the bare bands' conductivity masses, averaged over each edge's carriers at 300 K", "program": "The DFT code and BoltzTraP2 26.3.1", "known_error": "In our tests against HSE06 with spin–orbit coupling, r²SCAN's mean masses were 8% off for the electrons of 12 semiconductors and 13% off for the holes of nine, which were mostly too light."}, "notes": ["The distance to the next band is the least at one k-point, among the states within 0.1 eV of the edge.", "Spin–orbit coupling splits a degenerate valence top, and in our tests on nine cubic crystals made the holes' density-of-states mass 1.8 times lighter.", "The remaining notes are on the crystal's structure and ground state.", "The gap of a halide in r²SCAN+rVV10 is typically 25 to 35% too narrow, by our tests."], "structure": {"cell": {"a": 10.64}, "sites": [["Cs", "8c", 0.25, 0.25, 0.25], ["Na", "4a", 0, 0, 0], ["Y", "4b", 0.5, 0.5, 0.5], ["Cl", "24e", 0.254, 0, 0]], "relaxed_in": "r²SCAN+rVV10", "starting_structure": "a measured one from the Crystallography Open Database"}, "values": {"electron_mass_mₑ": 1.8, "electron_density_of_states_mass_mₑ": 4.0, "effective_density_of_conduction_states_at_300_K_per_cm3": 2e+20, "conduction_bottom_at": "Γ", "distance_to_the_next_conduction_band_eV": 0.0, "hole_mass_mₑ": 2.4, "hole_density_of_states_mass_mₑ": 8.8, "effective_density_of_valence_states_at_300_K_per_cm3": 6.6e+20, "valence_top_at": "Γ", "distance_to_the_next_valence_band_eV": 0.0}, "ground_state": {"method": "r²SCAN+rVV10", "program": "dft", "energy_above_hull_meV_per_atom": 0, "magnetic_order": "none"}, "notes_on_the_results": {"notes": ["Three bands meet at the conduction bottom.", "Three bands meet at the valence top."]}, "run_times": {"this_property": ["r²SCAN+rVV10 single point with band energies, 3 runs (10 atoms, 3×3×3 k-mesh): from 5 s (bands at 16 k-points) to 8 s (bands at 12 k-points) on 4 vCPUs (AMD EPYC), summing to 18 s.", "r²SCAN+rVV10 single point with band energies, 4 runs (10 atoms, 3×3×3 k-mesh): from 8 s (bands at 80 k-points) to 10 s (bands at 320 k-points) on 16 vCPUs (AMD EPYC), summing to 37 s.", "BoltzTraP2, band interpolation and Boltzmann transport (10 atoms, 9 bands, 212 irreducible k-points): 11 s on 4 vCPUs (AMD EPYC).", "Together these used 12 vCPU-minutes."]}}